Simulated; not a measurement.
{"formula": "Rb2AgNbS4", "space_group": "Fddd", "property": "band gap under pressure", "method": {"name": "r²SCAN+rVV10, from cells of slightly less and more volume with the shape and atoms relaxed, at 0 K", "program": "dft", "known_error": "In our tests of r²SCAN on nine mostly stiff crystals without moments, the gap's dE/d ln V was on average 1.0 eV from the measured one and its dE/dP 7 meV per GPa, though a soft crystal's error per GPa can be many times that."}, "notes": ["The remaining notes are on the crystal's structure and ground state.", "r²SCAN+rVV10 puts Cu's and Ag's filled d levels too high, so such a compound's gap is typically 0.6 to 1.1 eV too narrow, and can close."], "caution": "Some of these results are doubtful; see the notes after them.", "structure": {"origin_choice": 2, "cell": {"a": 5.906, "b": 13.459, "c": 23.266}, "sites": [["Rb", "16g", 0.125, 0.125, 0.4443], ["Ag", "8a", 0.125, 0.125, 0.125], ["Nb", "8b", 0.125, 0.125, 0.625], ["S", "32h", 0.0917, 0.2737, 0.9322]], "relaxed_in": "r²SCAN+rVV10", "starting_structure": "a measured one from the Crystallography Open Database"}, "values": {"gap_slope_with_pressure_meV_per_GPa": 3.0, "gap_slope_with_log_volume_eV": -0.06, "least_direct_gap_slope_with_log_volume_eV": 0.2, "hydrostatic_bulk_modulus_GPa": 19.3}, "ground_state": {"method": "r²SCAN+rVV10", "program": "dft", "energy_above_hull_meV_per_atom": 0, "band_gap_eV": 2.47, "magnetic_order": "none"}, "notes_on_the_results": {"notes": ["With 2% less and more volume (steps of 0.02 in ln V), and the shape and atoms relaxed, the pressure changes by +0.40 and −0.37 GPa, which is a bulk modulus of 19.3 GPa. Each 1% of volume changes a by 0.14%, b by 0.44% and c by 0.43%.", "The r²SCAN+rVV10 gap changes by +1 meV when squeezed and by −2 meV when stretched, so dE/d ln V is −0.06 eV and dE/dP is 3.0 meV per GPa.", "The least direct gap changes by −5 meV when squeezed and by +3 meV when stretched, so its dE/d ln V is 0.20 eV and its dE/dP is −10.3 meV per GPa.", "A slope of under 1 eV in the volume is within the method's error, so even its sign is unsure."]}, "run_times": {"this_property": ["r²SCAN+rVV10 relaxation in a fixed cell, 6 runs (16 atoms, 120 k-points): from 14 s (1 step) to 30 s (4 steps) on 16 vCPUs (AMD EPYC), summing to 2.3 min.", "r²SCAN+rVV10 single point with band energies, 3 runs (16 atoms, 20 k-points, bands at 25 k-points): 9 to 11 s each on 16 vCPUs (AMD EPYC), summing to 29 s.", "Together these used 45 vCPU-minutes."]}}